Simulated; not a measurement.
{"fragment": "SiBr2CH3", "formula": "SiCH3Br2", "face": "C54-TiSi₂(131)", "about": "Part of a network of reactions for the thermal atomic layer deposition of TiSi2 on itself. The slab was cut from the crystal at rev-vdW-DF2's lattice (a = 4.805, b = 8.267, c = 8.541 Å), and is 7.5 Å thick, with its lowest 50% of atoms held and Si and Ti outermost. In rev-vdW-DF2 its surface energy is 10% above that of the lowest face that was tried, (111), at chemical potentials midway between those of the film's equilibria with its two neighbouring solids. In rev-vdW-DF2's tests of this slab with Cl, CO and an adatom, a finer k-mesh than the energies' moved an energy of adsorption by up to 0.01 eV (0.8%), a wider cell (where the site was the same) by 0.008 eV (0.5%), and more held layers by 0.01 eV (0.7%), where the percentages are of those energies' mean size. By rev-vdW-DF2's static energies this ending would take up more Si even at the film's Si-poor limit, so a lone fragment here binds to a face that would probably be partly covered. The film is taken to be this form of the crystal, though it may grow in another, or be amorphous.", "method": "Plane-wave PAW DFT. rev-vdW-DF2 made the structures and vibrations, from starts that learned potentials proposed, and r²SCAN+rVV10, optB88-vdW and RPBE are single points on those structures. optB88-vdW is close kin to rev-vdW-DF2, so their agreement shows little, and RPBE has no dispersion, so it binds large fragments too weakly. A star marks what is adsorbed. Each fragment is alone in its cell on a clean face, where a film that grows is crowded and rough. Energies are electronic, with no zero-point energy unless they say so. The slab is Ti24Si48, with its lowest 36 atoms held, in a cell of 1.11 nm² by 25 Å, with a dipole correction. Its k-mesh is 2×2 shifted for structures and 3×3 shifted for energies, which are extrapolated from a Gaussian smearing of 0.2 eV. Each energy had a search for lower electronic states. rev-vdW-DF2's also tested for a magnet, and the other methods have spin only where it found one. Free molecules and solids were relaxed in rev-vdW-DF2 too, in cells and meshes of their own, and each method has one cutoff for them and the slab. Atoms count as bonded within 1.22 times the sum of their covalent radii plus 0.1 Å, and hollows of different stacking aren't told apart. Wavenumbers are with the slab held still, so by the reduced mass the stretch of a bond to one of its atoms is too low, by up to about half where that atom is much the lighter.", "search": "The learned potential PET-MAD relaxed 112 starts, which were made by docking it at random sites. It then tried 64 changes to the lowest. Another learned potential relaxed 144 more starts. DFT relaxed 6 of the proposed structures.", "known_errors": ["Against 9 binding energies of H, O and small molecules on Ru, Rh and Ir, derived from measurements, the mean absolute error was 0.33 eV (29% of the mean size) in rev-vdW-DF2, 0.49 (43%) in r²SCAN+rVV10, 0.33 (29%) in optB88-vdW and 0.29 (25%) in RPBE. In rev-vdW-DF2, all of them were too strong. RPBE's error is mostly that of NH₃ and two alkanes, which it binds too weakly or not at all. In rev-vdW-DF2, 7 differences between them of over 0.2 eV (0.61 on average) were 25% off, and 100% had the right sign. So rev-vdW-DF2 missed our pass mark (0.2 eV and 25%, with differences under 50% off and 85% right in sign). Trends between faces are barely tested. No measured case had a halogen, a precursor or a large ligand, or was on Mo or a compound.", "A random 75 early fragments were searched again, about three times as hard and from another seed. In rev-vdW-DF2 that found a state over 0.1 eV lower (3% of a mean formation energy) in 6 of them, by at most 0.8 eV. The larger ones among them had had about 50 to 65 starts on PET-MAD, where later ones have 112."], "first_starts_that_became_something_else_on_PET-MAD": {"SiCH3* + 2 Br*": 41, "SiBrCH3* + Br*": 27}, "formation_energy_eV": {"reaction": "CH4(g) + SiH4(g) + 2 HBr(g) → SiBr2CH3* + 3.5 H2(g)", "rev-vdW-DF2": -3.68, "r²SCAN+rVV10": -3.68, "optB88-vdW": -3.72, "RPBE": -2.25, "range": "1.47 eV, 44% of their mean size (0.04 eV without RPBE)", "signs": "agree"}, "in_rev-vdW-DF2": {"bonded": "Si to 1 Si and 2 Ti; Br to 1 Ti (×2)", "bonds_to_the_slab_Å": {"Si5–Ti(s)": [2.53, 3.01], "Si5–Si(s)": [2.85], "Br6–Ti(s)": [2.52], "Br7–Ti(s)": [2.66]}, "own_bonds_Å": {"C1–H2": 1.1, "C1–H3": 1.1, "C1–H4": 1.1, "C1–Si5": 1.89, "Si5–Br6": 2.64, "Si5–Br7": 2.55}, "bader_charge_e": -0.73, "bader_charges_e": {"C1": -0.71, "H2": 0.03, "H3": 0.03, "H4": 0.03, "Si5": 1.02, "Br6": -0.55, "Br7": -0.58}, "work_function_eV": {"clean": 4.38, "with_it": 4.42}, "d_band_centre_of_the_bonded_atoms_when_clean_eV": 1.04, "largest_move_of_a_slab_atom_Å": 0.17, "wavenumbers_cm-1": "45 50 60 87 107 119 139 147 165 172 201 245 661 743 755 1212 1389 1390 2938 3017 3042", "poses_and_their_eV_above_it_on_the_structures_mesh": [["Si to 1 Si and 2 Ti; Br to 1 Ti (×2)", 0.0], ["Si to 1 Si; Br to 1 Ti (×2)", 0.45], ["Si to 1 Si; Br to 1 Ti", 0.76]], "structure_Å": "C1 0.00 0.00 3.42; H2 -0.51 0.44 4.28; H3 1.07 0.25 3.47; H4 -0.11 -1.10 3.45; Si5 -0.67 0.60 1.76; Br6 -0.67 3.12 2.55; Br7 -3.14 0.45 2.40; Ti(s) 0.25 0.16 -0.56; Ti(s) -0.62 3.07 0.03; Si(s) -1.78 -1.27 -0.07; Ti(s) -4.25 -0.11 0.04"}, "doubts": ["Some of these results are doubtful; see the notes after them."], "notes_on_the_results": {"doubts": ["In DFT 1 of its 6 starts didn't stay whole, and the lowest of those became SiBrCH3* + Br*, so this minimum may be a high and short-lived one, whose energy is no guide to how strongly the face binds it."]}, "run_times": ["a search for a fragment's poses with the learned potential PET-MAD (79 atoms): 673 s on 16 vCPUs (Intel Xeon).", "relaxations with a learned potential, and not DFT (79 atoms): 21 s on one shared H100.", "rev-vdW-DF2 relaxation of a slab, 7 runs (72 to 79 atoms): 31 to 281 s each on 16 vCPUs (AMD EPYC, Intel Xeon).", "rev-vdW-DF2 single point on a slab, with a search for lower electronic states, 3 runs (72 to 79 atoms): 14 to 344 s each on 16 vCPUs (AMD EPYC, Intel Xeon).", "r²SCAN+rVV10 single point on a slab, with a search for lower electronic states, 2 runs (72 to 79 atoms): 104 to 154 s each on 16 vCPUs (AMD EPYC).", "optB88-vdW single point on a slab, with a search for lower electronic states, 2 runs (72 to 79 atoms): 31 to 46 s each on 16 vCPUs (AMD EPYC, Intel Xeon).", "RPBE single point on a slab, with a search for lower electronic states, 2 runs (72 to 79 atoms): 40 to 46 s each on 16 vCPUs (AMD EPYC, Intel Xeon).", "rev-vdW-DF2 force constants of an adsorbate by finite differences in the DFT code, 2 runs (79 atoms): 341 to 413 s each on 16 vCPUs (AMD EPYC, Intel Xeon)."]}